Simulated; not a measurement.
{"title": "Diffusion of Ti through CsCl-type RuSi, by Ru vacancies", "series": ["Guests in CsCl-type RuSi, on the Ru site", "Ti in silicides, on a metal's site"], "method": "Plane-wave PAW DFT in our DFT code, in a neutral periodic cell of the ideal crystal, of fixed size, at 0 K, with no zero-point energy or spin–orbit coupling. The learned potential PET-OMat-S 1.0 proposed starting structures, and gives none of the values. r²SCAN relaxed them with quicker settings: a 2×2×2 k-mesh, a smearing of 0.2 eV, coarser grids, larger cores for a host's late metals, and plane waves that fade out around 390 eV. r²SCAN's energies are single points at those structures, on a 6×6×6 mesh (interpolated from a coarser one) with that cutoff at 450 eV and a search for lower electronic and magnetic states, and are extrapolated from a smearing of 0.1 eV to none. PBEsol, RPBE and optB86b-vdW gave single points on the coarse mesh, with spin only where r²SCAN has moments and with those structures stretched to each one's own lattice, and take r²SCAN's correction for the mesh.", "search": "The potential found 9 forms and tried 31 paths between them. r²SCAN then made 11 relaxations, screened the saddles that could matter by single points, and made 8 climbing-image elastic bands, from bent starts. No saddle's vibrations were calculated. The search allows one vacancy, within 5.3 Å of the guest, and at most one host atom on a wrong site, so it leaves out clusters of vacancies. This is diffusion through the perfect lattice, while in a real film grain boundaries are often much faster.", "definitions": "The migration barrier is the highest saddle of the lowest path found on which the guest can travel without end, over the defect's lowest form. The pair has to travel as a whole, so the vacancy must also get round the guest, or leave it and come back. A binding energy is positive where the two attract. The activation energies are the highest saddle over the lone guest on its site, with and without the cost of making the vacancy, and hold at low temperature while few guests are paired. But where a vacancy costs less than the binding energy, most guests on these sites are paired in equilibrium, so the one with equilibrium vacancies counts from the pair, and equals the migration barrier. Clusters aren't allowed for. A guest that prefers another sort of site has to pay that difference too. A removed host atom goes to a reservoir at either of two limits. Each is where the host meets that pure element (hexagonal close-packed Ru; diamond-cubic Si) or, if that comes first, where the other element's vacancies cost nothing. Each method has its own limits, which are named as in r²SCAN. These are outer bounds, which ignore antisites, the host's other compounds and any that the guest would form. A relaxation volume is by how much the defect would swell a free crystal, and directions are on the conventional cell's three axes.", "known_errors": "Against measurements, the main method's activation energies with equilibrium vacancies, taken at a pure element's chemical potential or midway between the two and not at these records' narrower limits, were 51% off on average (2.25 eV, and at worst 101% too high, for Mo in MoSi₂) for 10 cases in TiC, ZrC, NbC, NiAl, MoSi₂, TiSi₂, CoSi₂ and TiN, and 9 were too high. That misses our mark for the values. The other functionals erred alike. The cell's size and the search's limits explain a part. The rest, which wasn't tested, is probably that real samples are off stoichiometry, and diffuse by clusters of defects or along boundaries. So diffusion in a real film may be many decades faster. The barrier wasn't checked apart from the other terms. In tests, a final mesh 1.6 times as dense moved 9 barriers by 0.01 eV on average (0.4% of their size, and 0.03 eV at most), and 21 vacancies' formation energies by 0.03 eV on average (1.4% of their size, and 0.13 eV at most). Cells of twice the size moved 14 barriers by 0.09 eV on average (3.0% of their size, and 0.39 eV at most), and 12 vacancies' formation energies by 0.07 eV on average (2.3% of their size, and 0.29 eV at most). VASP in our DFT code's place moved 7 barriers by 0.01 eV on average (0.3% of their size, and 0.02 eV at most), and 4 vacancies' formation energies by 0.01 eV on average (0.3% of their size, and 0.02 eV at most). The search can miss a lower path or form. Of 53 routes that a test searched again, twice as hard and with other potentials, 4 ended with a saddle or a resting form over 0.1 eV lower, and 2 with one that much higher, by up to 23% of the barrier. Binding energies are less sure in proportion. The denser mesh moved 7 of them by 0.03 eV on average (9% of their size, and 0.06 eV at most), and the larger cells moved 10 by 0.04 eV (10%, and 0.14 eV at most).", "doubts": ["Some of these results are doubtful; see the notes after them."], "host": {"name": "CsCl-type RuSi", "structure": "CsCl type", "space_group": "Pm-3m (221)", "r²SCAN lattice constants, Å": [2.914, 2.914, 2.914], "r²SCAN bulk modulus, GPa": 279, "supercell": "108 sites, at least 12.36 Å from their images", "formation energy, eV per atom": {"r²SCAN": -0.65, "PBEsol": -0.71, "RPBE": -0.6, "optB86b-vdW": -0.59}, "r²SCAN mean Bader charges, e": {"Ru": -0.78, "Si": 0.78}, "r²SCAN chemical potentials, in eV from the pure elements'": {"Si-rich": {"Ru": -1.3, "Si": 0.0}}}, "values": {"migration barrier, eV": {"r²SCAN": 3.74, "PBEsol": 3.63, "RPBE": 3.34, "optB86b-vdW": 3.45}, "vacancy's formation energy, eV": {"against pure Ru": {"r²SCAN": 1.98, "PBEsol": 2.03, "RPBE": 1.86, "optB86b-vdW": 1.89}, "Ru-rich (where Si vacancies cost nothing)": {"PBEsol": 1.52, "RPBE": 1.13, "optB86b-vdW": 1.31}, "Si-rich": {"r²SCAN": 0.68, "PBEsol": 0.6, "RPBE": 0.66, "optB86b-vdW": 0.71}}, "activation energy with equilibrium vacancies, eV": {"Ru-rich (where Si vacancies cost nothing)": {"r²SCAN": 4.59, "PBEsol": 5.03, "RPBE": 4.32, "optB86b-vdW": 4.63}, "Si-rich": {"r²SCAN": 4.32, "PBEsol": 4.11, "RPBE": 3.85, "optB86b-vdW": 4.02}}, "binding energy of the lowest pair, eV": {"r²SCAN": 0.11, "PBEsol": 0.12, "RPBE": 0.14, "optB86b-vdW": 0.14}, "activation energy at a fixed concentration of vacancies, eV": {"r²SCAN": 3.64, "PBEsol": 3.51, "RPBE": 3.19, "optB86b-vdW": 3.31}, "r²SCAN binding energy of a pair 5.05 Å apart, partly with the quicker settings, eV": -0.06, "the path's highest hop that moves the guest": {"in which": "the guest moves 2.7 Å", "its top over the lowest pair, eV": {"r²SCAN": 1.74, "PBEsol": 1.88, "RPBE": 1.65, "optB86b-vdW": 1.8}}, "directions": "That barrier is for travel in all three dimensions."}, "rates": {"about": "Each is log₁₀ of a rate in s⁻¹, as ν exp(−E/kT) with that functional's energy. ν is 4.3 THz, the frequency in a sine-shaped well of the limiting hop's r²SCAN height, length and mass. That leaves out the entropy and the number of equivalent hops, which can add two or more decades, and an error of 0.1 eV is 0.75 decades at 400 °C.", "one pair's passages over the highest saddle": {"100 °C": {"r²SCAN": -37.9, "PBEsol": -36.4, "RPBE": -32.4, "optB86b-vdW": -34.0}, "400 °C": {"r²SCAN": -15.4, "PBEsol": -14.6, "RPBE": -12.3, "optB86b-vdW": -13.2}, "800 °C": {"r²SCAN": -4.9, "PBEsol": -4.4, "RPBE": -3.0, "optB86b-vdW": -3.6}}}, "the lowest form, in r²SCAN": {"form": "The guest is on a site of Ru, 0.11 Å from its centre. Empty site: Ru (4.0 Å from the guest).", "guest's nearest atoms' distances, Å": {"Si": [2.55, 2.55, 2.57, 2.57, 2.57, 2.57, 2.63, 2.63], "Ru": [2.89, 2.89, 2.93, 2.93, 2.99, 3.0]}, "guest's Bader charge, e": 1.21, "guest's Bader volume, Å³": 9.2, "guest's moment, μB": 0.94, "relaxation volume, Å³": -1.5, "atoms around the guest (x y z from it, Å)": "Si 1.51 1.41 1.50; Si 1.51 -1.41 1.50; Si -1.55 1.49 1.39; Si -1.56 -1.49 1.39; Si 1.41 -1.49 -1.56; Si 1.41 1.49 -1.56; Si -1.54 1.46 -1.55; Si -1.54 -1.46 -1.55; Ru -0.09 0.00 2.89; Ru 2.89 0.00 -0.10; Ru -0.08 -2.93 -0.09; Ru -0.08 2.93 -0.09; Ru -2.99 0.00 -0.09; Ru -0.08 0.00 -3.00"}, "the highest saddle, in r²SCAN": {"on a hop in which": "an atom of Ru moves 2.94 Å", "that atom's nearest atoms' distances, Å": {"Si": [2.29, 2.29, 2.33, 2.33]}, "guest's nearest atoms' distances, Å": {"Si": [2.49, 2.49, 2.52, 2.52, 2.58, 2.58, 2.59, 2.59], "Ru": [2.97, 2.99, 3.0, 3.0, 3.04, 3.15]}, "guest's Bader charge, e": 1.12, "guest's Bader volume, Å³": 9.3, "guest's moment, μB": 0.19, "relaxation volume, Å³": 6.0, "atoms around the guest (x y z from it, Å)": "Si -1.48 1.42 1.41; Si -1.49 -1.42 1.41; Si 1.50 -1.66 1.17; Si 1.50 1.66 1.17; Si -1.46 -1.45 -1.56; Si -1.46 1.45 -1.56; Si 1.46 -1.47 -1.56; Si 1.46 1.47 -1.56; Ru 2.97 0.00 -0.06; Ru -2.98 0.00 -0.12; Ru 0.02 -3.00 -0.14; Ru 0.02 3.00 -0.14; Ru 0.01 0.00 -3.04; Ru 1.44 0.00 2.80"}, "path": {"about": "Energies here are r²SCAN's with the quicker settings, over form A, which is the lowest with the final ones. These hops can be repeated without end, and each round advances the guest by 2.06 Å along [1 0 -1] on average.", "forms": {"A": {"energy, eV": 0.0, "form": "The guest is on a site of Ru, 0.11 Å from its centre. Empty site: Ru (4.0 Å from the guest)."}, "B": {"energy, eV": 0.73, "form": "The guest is on a site of Ru, 0.31 Å from its centre. Empty site: Ru (2.6 Å from the guest)."}, "C": {"energy, eV": 0.46, "form": "The guest is on a site of Ru, 0.1 Å from its centre. Empty site: Ru (3.0 Å from the guest)."}}, "hops": [{"from": "A", "to": "B", "in which": "an atom of Ru moves 2.94 Å"}, {"from": "B", "to": "C", "in which": "the guest moves 2.7 Å", "top, eV": 1.58}, {"from": "C", "to": "B", "in which": "the guest moves 0.41 Å", "top, eV": 0.74}, {"from": "B", "to": "A", "in which": "an atom of Ru moves 2.94 Å"}]}, "notes_on_the_results": {"doubts": ["A host atom's hop limits the path, and atoms can take wrong sites well under its top. Cycles with two host atoms on wrong sites weren't tried, so the barrier is an upper bound."]}, "run_times": ["r²SCAN relaxation of the perfect supercell, in our DFT code (108 atoms): 90 s on 16 vCPUs (Intel Xeon).", "r²SCAN single points at the full cutoff, on the fine mesh with a search for lower electronic states, and on the coarse mesh, in our DFT code, 6 runs (107 to 108 atoms): 29 to 54 s each on one H100.", "single points in PBEsol, RPBE, optB86b-vdW, in our DFT code, 4 runs (107 to 108 atoms): 10 to 65 s each on one H100.", "relaxations of a reference crystal or molecule in each functional, in our DFT code, 8 runs (2 to 8 atoms): 6 to 13 s each on 8 vCPUs (AMD EPYC).", "a search for forms and paths with the learned potential PET-OMat-S 1.0, which only proposes structures (107 atoms): 294 s on 8 vCPUs (Intel Xeon).", "a stretch of the search for the lowest path, which is many r²SCAN relaxations and elastic bands, in our DFT code (107 atoms): 415 s on one H100.", "a search for single sites' forms with the learned potential PET-OMat-S 1.0, which only proposes structures, 2 runs (107 to 108 atoms): 46 to 286 s each on 4 vCPUs (AMD EPYC, Intel Xeon).", "r²SCAN relaxations of one site, in our DFT code, 2 runs (107 to 108 atoms): 37 to 197 s each on 8 vCPUs (AMD EPYC, AMD EPYC 9755)."]}